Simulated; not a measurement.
{"formula": "KYGeCl6", "space_group": "P-31c", "property": "refractive index and optical absorption", "method": {"name": "r²SCAN+rVV10 by independent particles, moved to HSE06's gap, without excitons, local fields, phonons or spin–orbit coupling", "program": "dft", "known_error": "In our tests on 54 crystals with direct gaps over 1.2 eV, it missed the refractive index measured below the gap by 3% on average, while Abbe numbers were about a quarter too high, and absorption near the edge was often only half the measured."}, "notes": ["The onsets rest on HSE06's gap, which is too narrow in such halides, and leave out excitons, which lower a real edge and so take back part of that error. In our tests on five, that gap lay from 1.5 eV under the measured edge of absorption to 0.3 above it.", "Coordinates of k are in the reciprocal axes of the conventional cell.", "The remaining notes are on the crystal's structure and ground state.", "The gap of a halide in r²SCAN+rVV10 is typically 25 to 35% too narrow, by our tests."], "values": {"refractive_index_at_long_wavelengths": 1.81, "electronic_permittivity": 3.29, "refractive_index_at_589_nm": 1.86, "refractive_index_at_589_nm_by_polarisation": {"across c": 1.88, "along c": 1.82}, "birefringence_at_long_wavelengths": 0.048, "birefringence_at_589_nm": 0.057, "abbe_number": 24, "onset_of_direct_absorption_at_1_per_μm_eV": 5.17, "onset_above_band_gap_eV": 0.02, "onset_of_direct_absorption_at_10_per_μm_eV": 5.17, "direct_absorption_at_589_nm_per_μm": 0, "efficiency_of_an_ideal_solar_cell_0.5_μm_thick_by_direct_absorption_percent": 0.0}, "structure": {"cell": {"a": 6.899, "c": 12.992}, "sites": [["K", "2b", 0, 0, 0], ["Y", "2c", "1/3", "2/3", 0.25], ["Ge", "2d", "2/3", "1/3", 0.25], ["Cl", "12i", 0.0023, 0.3701, 0.1348]], "relaxed_in": "r²SCAN+rVV10", "starting_structure": "a calculated one from the Alexandria database"}, "ground_state": {"method": "r²SCAN+rVV10", "program": "dft", "energy_above_hull_meV_per_atom": 41, "magnetic_order": "none"}, "notes_on_the_results": {"notes": ["Every transition is moved up by 0.71 eV, which makes the least direct gap 5.17 eV, as in HSE06. That is also its band gap, to within 0.02 eV.", "The transition across r²SCAN+rVV10's least direct gap, at a point near k = (0.38, 0.22, 0.31), is allowed: its Kane energy 2|p|²/m is 1.82 eV, as a mean over polarisations (2.7 across c and 0.05 along c). That is summed over the 2 transitions within about 0.03 eV of the lowest. Another strong transition lies only 0.04 eV higher, and isn't counted.", "The polarisations' onsets lie close together: their spread, from where one reaches 1 per μm to where all do, is 0.03 eV.", "Up to 12 eV, the mean ε₂, smoothed by 0.1 eV, has peaks of 7.6 at 5.4 eV, 6.4 at 7.5 eV and 3.8 at 9.2 eV."]}, "run_times": {"this_property": ["HSE06 single point with band energies (18 atoms, 12 k-points, bands at 4 k-points): 56 s on 16 vCPUs (Intel Xeon).", "r²SCAN+rVV10 single point with independent-particle optics (18 atoms, 48 k-points, 180 bands, k·p interpolation between the k-points): 52 s on 4 vCPUs (AMD EPYC).", "r²SCAN+rVV10 single point with independent-particle optics (18 atoms, 48 k-points, 1 k-point for the optics, 56 empty bands): 68 s on 4 vCPUs (Intel Xeon).", "Together these used 23 vCPU-minutes."]}}